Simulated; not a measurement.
{"step": "CH3N(C)CH2* + O* → CH3N(C)CH* + OH*", "face": "Ru(0001)", "about": "Part of a network of reactions for the thermal atomic layer deposition of Ru on itself. The slab was cut from the crystal at rev-vdW-DF2's lattice (a = 2.711, c = 4.276 Å), and is 6.4 Å thick, with its lowest 50% of atoms held. In rev-vdW-DF2's tests of this slab with Cl, CO and an adatom, a finer k-mesh than the energies' moved an energy of adsorption by up to 0.01 eV (0.5%), a wider cell (where the site was the same) by 0.01 eV (0.6%), and more held layers by 0.07 eV (3.3%), where the percentages are of those energies' mean size.", "method": "Plane-wave PAW DFT in our DFT code. rev-vdW-DF2 made the structures and vibrations, from starts that learned potentials proposed, and r²SCAN+rVV10, optB88-vdW and RPBE are single points on those structures. optB88-vdW is close kin to rev-vdW-DF2, so their agreement shows little, and RPBE has no dispersion, so it binds large fragments too weakly. A star marks what is adsorbed. Each fragment is alone in its cell on a clean face, where a film that grows is crowded and rough. Energies are electronic, with no zero-point energy unless they say so. The slab is Ru64, with its lowest 32 atoms held, in a cell of 1.02 nm² by 25 Å, with a dipole correction. Its k-mesh is 2×2 shifted for structures and 3×3 shifted for energies, which are extrapolated from a Gaussian smearing of 0.2 eV. Each energy had a search for lower electronic states. rev-vdW-DF2's also tested for a magnet, and the other methods have spin only where it found one. Wavenumbers are with the slab held still, so by the reduced mass the stretch of a bond to one of its atoms is too low, by up to about half where that atom is much the lighter. Reactants and products are each at their lowest found, and apart, from runs that aren't among those timed here. Atoms count as bonded within 1.22 times the sum of their covalent radii plus 0.1 Å, and hollows of different stacking aren't told apart.", "search": "The learned potential PET-MAD began 18 scans and 40 guesses with the bonds half made, and refined the lowest, which it also tried at 24 other places. Another learned potential climbed from 32 copies of the lowest tops. DFT tried 3 of the lowest paths, and a lower one may exist. Moves between sites and conformers are taken to be faster than the step. One calculator jumped between all these structures, which is the likely cause of any warning on its trajectory's energy.", "known_errors": ["Against 15 barriers of small molecules on Ru, Rh, Ir and NiAl, derived from measurements (three are those of functionals that match molecular beams, one of them RPBE), the mean absolute error was 0.41 eV (46% of the mean size) in rev-vdW-DF2, 0.50 (55%) in r²SCAN+rVV10, 0.35 (39%) in optB88-vdW and 0.16 (18%) in RPBE. On average rev-vdW-DF2 put the 7 from the gas 0.56 eV (77%) too low, the 5 splittings on the surface 0.29 eV (31%) too low and the 3 recombinations 0.28 eV (22%) too high. In rev-vdW-DF2, 29 differences between them of over 0.2 eV (0.87 on average) were 58% off, and 86% had the right sign. So rev-vdW-DF2 missed our pass mark (0.2 eV and 25%, with differences under 50% off and 85% right in sign). RPBE met it. Trends between faces are barely tested. No measured case had a halogen, a precursor or a large ligand, or was on Mo or a silicide.", "A random 162 steps were searched again on PET-MAD alone, about three times as hard and from another seed. In rev-vdW-DF2 its top was over 0.1 eV lower (about 14% of a typical barrier) in 24, and that much higher in 11. Only 10 of the lower ones were converged saddles that lead to the products, and those were at most 0.5 eV lower.", "As a test of the program alone, VASP made r²SCAN+rVV10 single points on the same structures for 1099 steps of smaller fragments without spin. Its barriers differed from our DFT code's by a mean 0.004 eV (0.6% of their mean size), and by at most 0.03."], "outcome": "The top is a saddle that was converged on DFT's forces, with a negative curvature along its mode. DFT relaxations from its two sides gave the structures before and after it. Those could stop at 0.05 eV/Å, so either may be a shelf and no true minimum.", "top_above_the_reactants_eV": {"rev-vdW-DF2": 1.59, "r²SCAN+rVV10": 1.73, "optB88-vdW": 1.65, "RPBE": 1.59, "range": "0.14 eV, 9% of their mean size (0.14 eV without RPBE)"}, "reaction_energy_eV": {"rev-vdW-DF2": 0.7, "r²SCAN+rVV10": 0.69, "optB88-vdW": 0.78, "RPBE": 0.73, "range": "0.09 eV, 12% of their mean size (0.09 eV without RPBE)", "signs": "agree"}, "rates": {"about": "By transition-state theory, at kT/h over the highest in free energy of the top and the two sides, with no tunnelling, diffusion or count of equivalent paths. Where two fragments meet, a constant is per site, and is to be multiplied by both coverages. The adsorbate's atoms vibrate harmonically on a rigid slab, with imaginary modes and those under 50 cm⁻¹ raised to that, which understates the entropy of what is loosely bound.", "°C": [200, 300, 400], "forward": {"rev-vdW-DF2_zero_point_change_to_the_top_eV": -0.16, "rev-vdW-DF2_prefactor_over_the_top_at_300_°C_per_s": "1.2e+13", "log10_rate_constant_per_s": {"rev-vdW-DF2": [-2.2, 0.5, 2.4], "r²SCAN+rVV10": [-3.6, -0.7, 1.4], "optB88-vdW": [-2.9, 0.0, 2.0], "RPBE": [-2.2, 0.5, 2.5], "range": [1.4, 1.2, 1.1], "range_without_RPBE": [1.4, 1.2, 1.0]}}, "backward": {"rev-vdW-DF2_zero_point_change_to_the_top_eV": -0.11, "rev-vdW-DF2_prefactor_over_the_top_at_300_°C_per_s": "2.8e+12", "log10_rate_constant_per_s": {"rev-vdW-DF2": [4.1, 5.6, 6.6], "r²SCAN+rVV10": [2.6, 4.3, 5.5], "optB88-vdW": [4.3, 5.7, 6.7], "RPBE": [4.5, 5.8, 6.8], "range": [1.9, 1.5, 1.3], "range_without_RPBE": [1.7, 1.4, 1.2]}}}, "in_rev-vdW-DF2": {"apart": {"CH3N(C)CH2*": "C to 3 Ru; N to 1 Ru; C to 1 Ru", "O*": "O to 3 Ru", "CH3N(C)CH*": "C to 3 Ru; N to 1 Ru; C to 2 Ru", "OH*": "O to 3 Ru"}, "along_the_path": {"before": {"eV_against_the_top_on_the_structures_mesh": -1.24, "parting_C3–H4_Å": 1.1, "forming_H4–O10_Å": 2.49, "bonded": "C to 3 Ru; N to 1 Ru; C to 1 Ru; O to 3 Ru"}, "top": {"eV_against_the_top_on_the_structures_mesh": 0.0, "parting_C3–H4_Å": 1.43, "forming_H4–O10_Å": 1.23, "bonded": "C to 3 Ru; N to 1 Ru; C to 1 Ru; O to 2 Ru"}, "after": {"eV_against_the_top_on_the_structures_mesh": -0.71, "parting_C3–H4_Å": 2.69, "forming_H4–O10_Å": 0.98, "bonded": "C to 3 Ru; N to 1 Ru; C to 2 Ru; O to 2 Ru"}}, "at_the_top": {"bonds_to_the_slab_Å": {"C1–Ru(s)": [1.99, 2.0, 2.05], "N2–Ru(s)": [2.25], "C3–Ru(s)": [2.09], "O10–Ru(s)": [2.04, 2.09]}, "own_bonds_Å": {"C1–N2": 1.41, "N2–C3": 1.44, "N2–C6": 1.47, "H4–O10": 1.23}, "bader_charge_e": -1.2, "bader_charges_e": {"C1": -0.13, "N2": -1.04, "C3": -0.01, "C6": 0.31, "O10": -0.91}, "work_function_eV": {"clean": 5.3, "with_it": 4.53}, "d_band_centre_of_the_bonded_atoms_when_clean_eV": -1.46, "largest_move_of_a_slab_atom_Å": 0.14, "wavenumbers_cm-1": "1538i 111 144 178 208 284 302 341 363 481 502 521 590 660 716 830 971 1086 1101 1118 1164 1275 1319 1390 1426 1433 2941 2990 3023 3053", "structure_Å": "C1 0.00 0.00 1.19; N2 -1.06 -0.12 2.10; C3 -2.08 0.90 2.02; H4 -1.32 2.11 2.03; H5 -2.80 0.77 2.84; C6 -0.95 -0.98 3.29; H7 -0.20 -1.75 3.10; H8 -0.64 -0.36 4.15; H9 -1.92 -1.44 3.50; O10 -0.45 2.88 1.64; Ru(s) -1.43 -0.90 0.02; Ru(s) 1.41 -0.89 0.10; Ru(s) 0.03 1.64 0.04; Ru(s) -2.73 1.47 0.12; Ru(s) -1.33 3.82 0.05"}}, "run_times": ["a search for a fragment's poses with the learned potential PET-MAD (73 atoms): 333 s on 16 vCPUs (AMD EPYC).", "a search for a step's saddles with the learned potential PET-MAD (74 atoms): 1,300 s on 16 vCPUs (Intel Xeon).", "rev-vdW-DF2 search for a saddle and its ends in our DFT code, with the learned potential PET-MAD choosing the steps (74 atoms): 1,708 s on 16 vCPUs (AMD EPYC).", "rev-vdW-DF2 relaxation of a slab in our DFT code (64 atoms): 29 s on 16 vCPUs (AMD EPYC).", "rev-vdW-DF2 single point on a slab in our DFT code, with a search for lower electronic states, 3 runs (64 to 74 atoms): 18 to 321 s each on 16 vCPUs (AMD EPYC).", "r²SCAN+rVV10 single point on a slab in our DFT code, with a search for lower electronic states, 2 runs (64 to 74 atoms): 115 to 323 s each on 16 vCPUs (AMD EPYC, Intel Xeon).", "optB88-vdW single point on a slab in our DFT code, with a search for lower electronic states, 2 runs (64 to 74 atoms): 35 to 63 s each on 16 vCPUs (AMD EPYC).", "RPBE single point on a slab in our DFT code, with a search for lower electronic states, 2 runs (64 to 74 atoms): 31 to 55 s each on 16 vCPUs (AMD EPYC).", "searches for saddles and their ends with a learned potential, and not DFT (74 atoms): 30 s on one shared H100.", "rev-vdW-DF2 force constants of an adsorbate by finite differences in our DFT code, 2 runs (74 atoms): 470 to 550 s each on 16 vCPUs (AMD EPYC)."]}